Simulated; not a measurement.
{"formula": "Ca4LaO(BO3)3", "space_group": "Cm", "property": "point defect", "of": {"defect": "Zr on La's site"}, "method": {"name": "DD-RSH-CAM supercell at one k-point, with the atoms held where r²SCAN left them after a search in PBEsol, and corrected for its size", "program": "VASP 6.6.1, with our DFT code for the band gap and the permittivities, and pydefect 0.10.1 for the correction", "known_error": "Seventeen donors' levels were 0.19 eV from measured ones on average, but the six deeper than 0.1 eV were 0.4 off and the worst 1.7."}, "notes": ["Charges from +1 to −3 were calculated, in a supercell of 72 atoms whose images lie 9.8 Å apart. There, at one mean-value k-point, away from Γ, VASP relaxed 19 defect structures with PBEsol, and then, with r²SCAN, the best at each charge that the defect held. A relaxation stops, often at its first step in the second functional, once it is predicted to gain under 4 meV more in the first or 8 meV in the second, and that gain is counted. One that runs out of steps may have up to 50 meV left. The size correction (after Kumagai and Oba) uses a static permittivity of 8.8 to 14.7 by axis.", "VASP then ran DD-RSH-CAM on six of the defect's structures and on the perfect cell, with the atoms held. Those are the states that were stable in r²SCAN or might become so, with any other spin that lay lowest in PBEsol but that neither of the two could hold, and the hybrid hasn't tested any other charge. The valence-band top is the perfect cell's highest level, moved by r²SCAN's step from its k-point to the true top, and the gap of 8.1 eV is DD-RSH-CAM's by our DFT code. DD-RSH-CAM's share of exact exchange falls from 100% at short range to 33% at long range, which is the inverse of the crystal's electronic permittivity, and is half way between at 0.3 Å.", "Where Zr has a partly filled d or f shell, its levels are less sure, since its structures and spins come from semilocal functionals, and a hybrid too can misplace such a shell. Much of the conduction-band bottom lies on La, whose 4f levels r²SCAN misplaces, so the defect's levels are less sure than usual.", "Each charge's spin was chosen at a k-point that splits degenerate levels, and in PBEsol unless another came close there, so a higher one may be the true one. Only the nearest neighbours are listed, so longer bonds may be left out.", "The remaining notes are on the crystal's structure and ground state.", "The gap in r²SCAN is typically 20 to 30% too narrow, by our tests."], "caution": "Some of these results are doubtful; see the notes after them.", "values": {"host_band_gap_eV": 8.05, "stable_charges": [1, 0, -1, -2, -3], "transition_levels": [{"charges": "+1/0", "above_valence_band_eV": 6.79, "below_conduction_band_eV": 1.27}, {"charges": "0/-1", "above_valence_band_eV": 7.38, "below_conduction_band_eV": 0.67}, {"charges": "-1/-2", "above_valence_band_eV": 7.54, "below_conduction_band_eV": 0.52}, {"charges": "-2/-3", "above_valence_band_eV": 7.55, "below_conduction_band_eV": 0.51}]}, "structure": {"cell": {"a": 8.147, "b": 16.047, "c": 3.628, "beta": 101.4}, "sites": [["Ca", "4b", 0, 0.1144, 0], ["Ca", "4b", 0.1287, 0.3186, 0.3381], ["La", "2a", 0.3532, 0, 0.6652], ["B", "2a", 0.7412, 0, 0.3764], ["B", "4b", 0.3128, 0.1958, 0.7578], ["O", "2a", 0.1734, 0, 0.0818], ["O", "2a", 0.5683, 0, 0.279], ["O", "4b", 0.1601, 0.1687, 0.5588], ["O", "4b", 0.322, 0.2707, 0.9453], ["O", "4b", 0.326, 0.4252, 0.4247], ["O", "4b", 0.4554, 0.1485, 0.7631]], "relaxed_in": "r²SCAN", "starting_structure": "a measured one from the Crystallography Open Database"}, "ground_state": {"method": "r²SCAN", "program": "our DFT code", "energy_above_hull_meV_per_atom": 1, "magnetic_order": "none"}, "notes_on_the_results": {"notes": ["As the Fermi level rises through the gap, the defect's charge goes from +1 to 0, then −1, then −2, then −3. (+1/0) lies 6.79 eV above the valence-band top and 1.27 eV below the conduction-band bottom. (0/−1) lies 7.38 eV above the valence-band top and 0.67 eV below the conduction-band bottom. (−1/−2) lies 7.54 eV above the valence-band top and 0.52 eV below the conduction-band bottom. (−2/−3) lies 7.55 eV above the valence-band top and 0.51 eV below the conduction-band bottom.", "Counting from the valence-band top, the study from r²SCAN's energies, in HSE06's gap of 6.1 eV, has (+1/0) at 4.58 eV; (0/−3) unsettled at 5.92 eV. That puts (+1/0) 1.47 eV below HSE06's conduction-band bottom. That study's energy at a charge of 0 isn't plain r²SCAN's, whose self-interaction tends to spread a carrier. The trapped electron's energy is taken from its orbital, as calculated in the same structure without that carrier. Not all of that study's levels are settled.", "At a charge of +1, it has 6 O at 2.02 to 2.26 Å, where La had 6 O at 2.30 to 2.55 Å. At a charge of 0, with one unpaired electron and 89% of the atoms' spin on one Zr, it has 6 O at 2.18 to 2.34 Å, where La had 6 O at 2.30 to 2.55 Å. At a charge of −1, it has 6 O at 2.02 to 2.30 Å, where La had 6 O at 2.30 to 2.55 Å. At a charge of −2, with one unpaired electron, it has 6 O at 2.10 to 2.50 Å and 1 B at 2.56 Å, where La had 6 O at 2.30 to 2.55 Å, and lies 0.3 Å off the site. At a charge of −3, it has 6 O at 2.11 to 2.49 Å, where La had 6 O at 2.30 to 2.55 Å, and lies 0.3 Å off the site.", "At a charge of −1, DD-RSH-CAM leaves a force of 0.9 eV/Å, net of any in the perfect cell, on an atom, so that state might gain up to some tenths of an eV by relaxing. With self-interaction taken out, the study in r²SCAN traps an electron 1.47 eV from the conduction-band bottom, at a charge of 0. Methods can differ by half an eV or more on such a carrier, even on one structure.", "The charges −1 and −2 are stable by 0.08 eV at most, which is within this method's error, so they may not all be stable. In the study in r²SCAN, the last electron at a charge of −1, −2 and −3 is bound hardly more deeply, if at all, than one that traps itself in the perfect crystal, which gains 0.71 eV with its self-interaction avoided. So it may belong or pass to the host, and those charges may not be stable. In our tests on nine oxides of Zn, Cd or main-group metals, DD-RSH-CAM's gap was always wider than the measured one, by 0.7 eV on average. So this gap may be too wide, and levels may lie nearer one edge or both than is given."]}, "run_times": {"this_property": ["Our DFT code, r²SCAN DFPT permittivity and Born charges with their ground state (18 atoms, 48 k-points, further k-points of its own for the field's response): 12 s on 16 vCPUs (AMD EPYC).", "Our DFT code, RPA@r²SCAN dielectric matrix at one q-point with its ground state (18 atoms, 3 k-points, 970 empty bands, 150 eV screening cutoff): 27 s on 16 vCPUs (AMD EPYC).", "Our DFT code, DD-RSH-CAM single point (18 atoms, 24 k-points): 61 s on 16 vCPUs (AMD EPYC).", "Our DFT code, r²SCAN single point (18 atoms, 48 k-points): 15 s on 4 vCPUs (AMD EPYC).", "Our DFT code, HSE06 single point (18 atoms, 24 k-points): 41 s on 16 vCPUs (AMD EPYC).", "Our DFT code, r²SCAN single point with band energies (18 atoms, 81 k-points, bands at 4 k-points): 18 s on 4 vCPUs (AMD EPYC).", "Our DFT code, r²SCAN DFPT Γ-point phonons, permittivity and Born charges with their ground state (18 atoms, 48 k-points, further k-points of its own for the field's response): 48 s on 16 vCPUs (AMD EPYC).", "pydefect, finite-size charge corrections, 32 runs: 2 to 4 s each on 4 vCPUs, summing to 88 s.", "Its runs, timed or not, include those on the perfect crystal, and the semilocal search for the defect's structures."]}}